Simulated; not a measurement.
{"formula": "PbTiO3", "space_group": "P4mm", "property": "barrier to an ion's migration", "of": {"ion": "Pb", "charge": 2, "mechanism": "interstitial", "path": "the easiest that leads in all three directions"}, "method": {"name": "r²SCAN in a supercell, on paths from nudged elastic bands in the learned potential PET-MAD", "program": "The DFT code, with UPET 0.3.1 and ASE 3.30 for the paths", "known_error": "For insulators' own interstitials we have compared only four barriers with measurements, and plain r²SCAN was 0.2 to 0.4 eV too low for F in three fluorites, and 0.06 for Ag in AgBr; the highest of those barriers is about 1.0 eV."}, "notes": ["The barrier is the least energy, above the lowest form of one isolated interstitial, at which the hops that were found join into one network in three directions. The energy to make the interstitial, its binding to other defects, and zero-point motion are left out.", "The potential's own values and the hops' lengths come from structures that the learned potential PET-MAD relaxed and DFT didn't. The potential was trained on r²SCAN, and has no notion of charge.", "Within one search, any second potential only recalculates the energies, with no atom moved, and its figures aren't given here.", "Fixed settings of the search for hops, unless a run says otherwise: BFGS relaxes the defect's forms to 0.015 eV/Å or for 150 steps, whichever comes first. A band starts with 5 to 9 images between its ends, and has springs of 1 eV/Å² and the improved tangent. FIRE moves it to 0.3 eV/Å or for 25 steps, and then, with its top image climbing and looser limits for the others, to 0.04 eV/Å or for 80 steps. A band that passes a resting place is split there. A top image that hasn't settled is then moved on its own, by BFGS. A hop is given up if its ends relax to other places, if over 0.12 eV/Å is left on its top image, or if an atom jumps over 2.2 Å between images. In a larger cell BFGS relaxes each form and saddle to 0.01 eV/Å or for 110 steps, with a saddle kept from moving along its band. Any band still running 120 minutes into the search is stopped, and so is any relaxation at 180 minutes.", "Fixed settings of DFT's correction of a hop: it takes up to 10 quasi-Newton steps, which start from the potential's force constants and move no atom over 0.2 Å. They end once the next is predicted to change the energy by under 0.02 eV, or 0.06 after the last that is allowed, and that change is added. A saddle whose first forces reach 0.15 eV/Å (rms) is also tested by a step off it.", "The values leave out spin–orbit coupling.", "The remaining notes are on the crystal's structure and ground state.", "The gap in r²SCAN is typically 20 to 30% too narrow, by our tests."], "caution": "Some of these results are doubtful; see the notes after them.", "values": {"barrier_in_all_three_directions_eV": 1.16, "hops_calculated_in_DFT": [{"between": "form A and form C", "atoms_move_by_Å": [2.37, 1.43], "saddle_above_the_lowest_form_eV": 0.86}, {"between": "form B and form C", "atoms_move_by_Å": [1.97, 1.43], "saddle_above_the_lowest_form_eV": 0.88}, {"between": "form B and form B", "atoms_move_by_Å": [2.7, 1.78], "saddle_above_the_lowest_form_eV": 1.16}], "energy_above_the_lowest_form_eV": {"form B": 0.0, "form A": 0.24, "form C": 0.25}, "neighbours_of_the_ion_that_moves_farthest": {"at_the_limiting_saddle": "4 O at 2.26 Å and 4 Ti at 2.93 Å", "nearest_other_atom_there": "Pb at 2.97 Å", "nearest_O_there_had_they_not_moved": "1.93 Å"}, "by_the_learned_potential_alone": {"barrier_in_all_three_directions_without_size_correction_eV": null, "energies_along_the_limiting_hop_without_size_correction_eV": [0.09, 0.58, 1.21, 1.01, 0.57, 0.23, 0.09], "limiting_hop_bows_by_Å": 0.0}}, "structure": {"cell": {"a": 3.842, "c": 4.486}, "sites": [["Pb", "1a", 0, 0, 0], ["Ti", "1b", 0.5, 0.5, 0.4515], ["O", "1b", 0.5, 0.5, 0.8396], ["O", "2c", 0.5, 0, 0.3486]], "relaxed_in": "r²SCAN", "starting_structure": "a measured one from the Crystallography Open Database"}, "ground_state": {"method": "r²SCAN", "program": "dft", "energy_above_hull_meV_per_atom": 0, "magnetic_order": "none"}, "notes_on_the_results": {"notes": ["The supercell has 80 atoms and repeats every 10.9 Å, with the crystal's lattice held. The interstitial is made by adding Pb²⁺, against a uniform background charge, so no polaron goes with it.", "As the potential relaxes it in this supercell, without DFT, the interstitial can rest in several forms. Form A is at (0.00, 0.50, 0.93), with 4 O at 2.36 to 2.58 Å and 4 Ti at 3.14 Å. Form B, which is 0.10 eV higher, is at (0.00, 0.00, 0.60), with 4 O at 2.35 Å, 4 more O at 2.84 Å and 4 Ti at 2.94 Å. Form C, which is 0.10 eV higher, is a pair of Pb atoms 2.79 Å apart, in place of one on a site of Pb.", "The barrier isn't corrected for the strain between the defect and its periodic copies, which is often worth 0.1 eV. The potential's correction, from a cell of 320 atoms (15.4 Å), wasn't applied, since the potential is too far from r²SCAN here.", "On the potential's interstitial and saddle, r²SCAN found forces of 0.22 eV/Å (rms). Relaxing them in r²SCAN moved atoms by up to 0.09 Å. That took 1 step for the interstitial and 2 steps for the saddle.", "The easiest path, which crosses the crystal along a, or along a like direction in a separate row, takes 0.28 eV, by a calculation that rests partly on structures which only the potential PET-OMat relaxed.", "The potential's own barrier has no value, since the search failed to reach the saddle of a hop that may decide the barrier. Taken as they stand, its energies give 1.21 eV in this supercell.", "The search follows a limited number of forms and hops, and can miss a lower path. Of 29 candidate hops, 19 were followed to a saddle, and 12 of those proved to be several hops in a row.", "The remaining notes are on the crystal's structure and ground state.", "Its cell's c ends 8% longer than in the measured structure from which it began, which is beyond the usual error."]}, "run_times": {"this_property": ["The learned potential PET-MAD, relaxations and nudged elastic bands for an interstitial's hops (81 atoms, at least 19 paths, minima and saddles relaxed again with 321 atoms): 54 min on 16 vCPUs (AMD EPYC).", "The learned potential PET-MAD, finite-difference Hessian to precondition DFT's steps, 6 runs (81 atoms): 54 to 61 s each on 4 vCPUs (AMD EPYC), summing to 5.7 min.", "r²SCAN single point, 16 runs (81 atoms, 1 k-point, charged cell): 52 to 81 s each on 4 vCPUs (Intel Xeon), summing to 18 min.", "Together these used 16 vCPU-hours."]}}